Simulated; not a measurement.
{"formula": "CuCoZrS4", "space_group": "Imma", "property": "relaxed structure and formation energy", "method": {"name": "r²SCAN", "program": "dft", "known_error": "On compounds other than oxides and halides in our tests, it missed measured formation enthalpies by 0.06 eV per atom and volumes by 1.6% on average. Its competing phases and elements may have used any of our builds. Put on one zero, their energies agreed within 0.13 meV per atom in nine of ten, but about one magnetic run in fifty ended in another state."}, "notes": ["A learned potential took the relaxation's first steps, and DFT finished it. No distortion of lower symmetry was looked for, except any that an order of spins or orbitals brings, so the crystal may be unstable against one.", "The hull is built from a list of measured and predicted phases of these elements, in the same method. Most of those were relaxed by a learned potential and then loosely by DFT, which in a few left the potential's cell as it was.", "In our tests the cohesive energies of 22 transition metals missed by 0.4 eV per atom on average, and a compound carries its elements' errors in proportion.", "A label such as S1 counts that element's sites, in the structure's order.", "Our list of phases has no other structure of this formula, so none was compared.", "r²SCAN puts Cu's and Ag's filled d levels too high, so such a compound's gap is typically 0.6 to 1.1 eV too narrow, and can close."], "caution": "Some of these results are doubtful; see the notes after them.", "structure": {"cell": {"a": 7.125, "b": 7.084, "c": 9.916}, "sites": [["Cu", "4e", 0, 0.25, 0.6193], ["Co", "4a", 0, 0, 0], ["Zr", "4c", 0.25, 0.25, 0.25], ["S", "8h", 0, -0.0029, 0.2359], ["S", "8i", 0.2181, 0.25, 0.9937]], "relaxed_in": "r²SCAN", "before_relaxation": {"source": "a guess, made by putting other elements into a structure that a learned potential had relaxed, and scaling its cell", "space_group": "Imma", "cell": {"a": 7.123, "b": 7.148, "c": 9.909}, "sites": [["Cu", "4e", 0, 0.25, 0.6205], ["Co", "4a", 0, 0, 0], ["Zr", "4c", 0.25, 0.25, 0.25], ["S", "8h", 0, 0.0017, 0.2431], ["S", "8i", 0.2291, 0.25, 0.9962]]}}, "values": {"formation_energy_eV_per_atom": -0.962, "energy_above_hull_meV_per_atom": 71, "cohesive_energy_eV_per_atom": 4.69, "band_gap_eV": 0.31, "gap_is_direct": false, "least_direct_gap_eV": 0.44, "density_g_per_cm3": 4.54, "volume_Å3_per_atom": 17.88, "magnetic_order": "none", "dimensions_of_bonding": 3, "is_polar": false, "nearest_neighbours_Å": {"Cu–S": 2.26, "Co–S": 2.34, "Zr–S": 2.53}, "neighbours": {"Cu": "4 S (2 at 2.26 and 2 at 2.30 Å) [CuS₄ tetrahedron, angles 101 to 122°]", "Co": "6 S (2 at 2.34 and 4 at 2.36 Å) [CoS₆ octahedron, angles 82 to 98°]", "Zr": "6 S (4 at 2.53 and 2 at 2.55 Å) [ZrS₆ octahedron, angles 83 to 97°]", "S1": "1 Cu at 2.26 Å, 1 Co at 2.34 Å and 2 Zr at 2.53 Å", "S2": "1 Cu at 2.30 Å, 2 Co at 2.36 Å and 1 Zr at 2.55 Å"}, "shortest_distances_of_other_pairs_Å": {"Co–Zr": 3.53, "Co–Co": 3.54, "Zr–Zr": 3.56}, "lowest_mixture_of_other_formulas": [{"formula": "Cu4Zr7S16", "space_group": "R3m", "share_of_atoms": 0.551, "formation_energy_eV_per_atom": -1.464, "structure_is_by_analogy": true}, {"formula": "CuCo2S4", "space_group": "Fd-3m", "share_of_atoms": 0.357, "formation_energy_eV_per_atom": -0.516, "structure_is_from": "the Materials Project"}, {"formula": "CoS", "space_group": "F-43m", "share_of_atoms": 0.082, "formation_energy_eV_per_atom": -0.51, "structure_is_from": "our own calculations"}, {"formula": "Cu", "share_of_atoms": 0.01}], "energy_above_that_mixture_meV_per_atom": 71}, "notes_on_the_results": {"notes": ["With a gap as narrow as this crystal's, r²SCAN can put the wrong valley lowest, as it does in Ge.", "Through its 4 S, Cu shares corners with 6 Co and 6 Zr. Through its 6 S, Co shares edges with 2 Co and 4 Zr, and corners with 6 Cu. Through its 6 S, Zr shares edges with 4 Co and 2 Zr, and corners with 6 Cu.", "The formation energy is relative to fcc Cu, ferromagnetic fcc Co (lower in r²SCAN than its usual form), ω-Zr (lower in r²SCAN than its usual form) and orthorhombic S₈.", "This is the lowest state found from seven collinear starts. With the two compared states relaxed and with the full k-points, this state lies 312 meV per Co below parallel spins. Of the final runs with clear moments, the lowest is antiferromagnetic, with moments of up to 2.0 μB, and lies 289 meV per Co above the ground state.", "The band gap is indirect, from Γ to a point near k = (0.54, 0.46, 0). The least direct gap lies at Γ. Here k is in the reciprocal axes of the conventional cell."]}, "run_times": {"relaxation_and_ground_state": ["The learned potential PET-OMat, first guess at the structure, which DFT may not use (14 atoms): 10 s on 4 vCPUs (AMD EPYC).", "r²SCAN single point, 5 runs (14 atoms): from 10 s (48 k-points, light settings) to 30 s (6×6×6 k-mesh) on 4 vCPUs (AMD EPYC), summing to 1.8 min.", "r²SCAN single point, 8 runs (spin-polarised): from 11 s (14 atoms, 5×5×5 k-mesh, light settings) to 2.9 min (28 atoms, 64 k-points, light settings) on 16 vCPUs (AMD EPYC), summing to 5.5 min.", "r²SCAN relaxation, 3 runs (14 atoms): from 11 s (72 k-points, 6 steps) to 46 s (5×5×5 k-mesh, spin-polarised, 8 steps) on 16 vCPUs (AMD EPYC), summing to 93 s.", "r²SCAN single point with band energies (14 atoms, 108 k-points, bands at 95 k-points): 18 s on 16 vCPUs (AMD EPYC).", "r²SCAN single point with band energies, 2 runs (14 atoms, 108 k-points): 16 s (bands at 15 k-points) and 19 s (bands at 9 k-points) on 4 vCPUs (AMD EPYC).", "Together these used 2.1 vCPU-hours."]}}